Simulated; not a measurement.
{"formula": "ZrTiSbAs", "space_group": "P6_3mc", "property": "optical response and colour of a metal", "method": {"name": "r²SCAN", "program": "dft", "known_error": "In our tests on 21 metals, its reflectance near 633 nm missed the measured one by 4 percentage points in the median, but by 19 to 28 in copper, TiN and AuAl₂, and in an earlier test by 38 in VN."}, "notes": ["The spectrum is that of independent particles, without local fields or spin–orbit coupling. The free electrons' damping isn't calculated, but taken as 0.1 eV. The transitions between bands are smeared by 0.1 eV, and their lifetimes, which would smooth peaks and dips, are left out.", "A reflectance is a flat surface's at normal incidence, and the colour is that of its mirror reflection in daylight. They and ε are means over polarisations. The film is free-standing and has that mean ε, and the sunlight is AM1.5G. The sphere is far smaller than the wavelength, and a value for a range is a mean over photon energy.", "The lowest plasmon is taken as the first energy at which ε₁ rises through zero with an ε₂ under 2, or under 5 if that zero is sharp. The strongest peak of energy loss can lie far higher. Over 8 eV ε₁ often grazes zero, so the plasmon can be many eV wide, and another zero could have counted. Its energy hasn't been tested against measurement."], "values": {"unscreened_plasma_energy_of_free_electrons_eV": 2.25, "least_unscreened_plasma_energy_over_polarisations_eV": 1.98, "polarisation_of_plasmon_and_onset": "across c", "lowest_plasmon_eV": 18.09, "interband_onset_eV": null, "reflectance_percent": {"450 nm": 47, "550 nm": 48, "633 nm": 48, "650 nm": 48}, "permittivity_at_633_nm": {"ε1": 5.1, "ε2": 18}, "interband_ε2": {"0.5 eV": 53, "0.75 eV": 40, "1 eV": 33, "1.25 eV": 25, "1.5 eV": 22, "2 eV": 18, "3 eV": 16, "5 eV": 9.7}, "colour_CIELAB": {"L*": 75, "a*": -1, "b*": 1, "C*": 2}, "sunlight_absorbed_by_an_opaque_piece_percent": 48, "daylight_through_a_10_nm_film_percent": 26, "width_of_hyperbolic_range_eV": 0.0, "absorption_of_a_small_sphere_in_water_um2_per_um3": {"400 to 700 nm": 13, "700 to 1350 nm": 5.6}, "mean_interband_ε2_from_800_to_2500_nm": 33}, "structure": {"cell": {"a": 3.844, "c": 12.972}, "sites": [["Zr", "2b", "1/3", "2/3", 0], ["Ti", "2b", "1/3", "2/3", 0.286], ["Sb", "2b", "1/3", "2/3", 0.6501], ["As", "2a", 0, 0, 0.3837]], "relaxed_in": "r²SCAN", "starting_structure": "a calculated one from the Open Quantum Materials Database"}, "ground_state": {"method": "r²SCAN", "program": "dft", "energy_above_hull_meV_per_atom": 5, "magnetic_order": "none"}, "notes_on_the_results": {"notes": ["The free electrons' plasma energy is 2.25 eV (2.4 across c and 2.0 along c). The plasmon is given for light polarised across c, where the crystal conducts best. That polarisation's ε₁ first rises through zero at 0.61 eV, but with an ε₂ of 46 that is too damped to count as a plasmon. The lowest zero that is sharp, or has little loss, is the plasmon at 18.09 eV.", "For light polarised across c, the ε₂ of the transitions between bands is already over 1 at 0.3 eV, the lowest energy that is looked at, so no onset is given. A clear window, in which it stays under 1 just above the plasmon, is looked for only where the plasmon lies under 5 eV.", "At 633 nm, by axis, ε is 8.1 + 15i across c and −0.80 + 25i along c. Depending on the polarisation, it reflects 43% across c and 58% along c, a contrast of 14 points by the unrounded values.", "The absorption of a small sphere of it in water has no strong, clear peak between 0.5 and 5 eV, but rises to 49 μm² per μm³ by 5 eV. The sphere's plasmon needs ε₁ near −3.5 and a small ε₂.", "From 1.91 eV to 2.79 eV, ε₁ is negative for one polarisation and positive for another, and that is the widest of several such stretches. But to count as hyperbolic it has to be larger in size than ε₂ in both, and no such range is 0.05 eV wide. Within that stretch it comes nearest at 2.52 eV, where ε is 7.9 + 16i across c and −4.8 + 14i along c."]}, "run_times": {"this_property": ["r²SCAN single point with independent-particle optics (8 atoms, 484 k-points, 68 empty bands, k·p interpolation between the k-points): 34 min on 4 vCPUs (AMD EPYC)."]}}